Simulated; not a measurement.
{"formula": "LiO2", "space_group": "Immm", "property": "phonon-limited electrical resistivity", "method": {"name": "Harmonic phonons and their coupling to the electrons by linear response in r²SCAN, without spin–orbit coupling, and then the Boltzmann equation, whose result our own script scales to the converged plasma energy", "program": "dft", "known_error": "In our tests it gave 0.35 to 1.6 times the measured resistivities of 37 compounds, and typically 0.85 times."}, "notes": ["The mesh of phonons stands for a supercell 15 Å wide. The electrons' smearing of 0.4 eV, with which the phonons were calculated, can hide a weak charge-density wave. For the sums over the Fermi surface, the phonons and their coupling were interpolated onto a much denser mesh.", "The resistivity that is given without an axis is the inverse of the conductivity's mean over directions, the mean free path is a mean too, and the plasma energy a root mean square.", "In our tests on 20 superconductors, λ in r²SCAN was typically 1.5 times the value inferred from experiment."], "caution": "The crystal's structure or ground state is in some doubt; see the notes after the results.", "structure": {"cell": {"a": 3.803, "b": 4.904, "c": 5.811}, "sites": [["Li", "4i", 0, 0, 0.2339], ["O", "8n", 0.3253, 0.2318, 0]], "relaxed_in": "r²SCAN", "starting_structure": "a calculated one from the Alexandria database"}, "values": {"resistivity_300K_microohm_cm": 62, "resistivity_by_axis_300K_microohm_cm": {"a": 60, "b": 54, "c": 75}, "resistivity_rise_300K_percent_per_K": 0.37, "resistivity_77K_microohm_cm": 8.2, "resistivity_of_8nm_wire_along_best_of_three_axes_300K_microohm_cm": 62, "current_weighted_mean_free_path_300K_nm": 3.5, "drude_lifetime_300K_fs": 6.8, "electronic_thermal_conductivity_by_wiedemann_franz_300K_W_per_m_K": 12, "plasma_energy_eV": 3.4, "plasma_energy_by_axis_eV": {"a": 2.7, "b": 4.8, "c": 2.2}, "root_mean_square_fermi_speed_1e6_m_per_s": 0.35, "states_of_both_spins_at_fermi_level_per_eV_per_atom": 0.33, "electron_phonon_coupling_lambda": 0.61, "transport_electron_phonon_coupling": 0.79, "phonon_energy_below_which_half_of_the_transport_coupling_lies_meV": 19, "phonon_energy_below_which_half_of_the_resistivity_at_77K_lies_meV": 17}, "ground_state": {"method": "r²SCAN", "program": "dft", "energy_above_hull_meV_per_atom": 121, "magnetic_order": "none"}, "notes_on_the_results": {"notes": ["In μΩ cm, the resistivity is 1207 times the transport coupling, λ_tr, over the square of the plasma energy in eV, times 0.93 for how fully 300 K excites the phonons, and times 0.81 for the rest: the current favours the states that scatter least, and the bands change within kT of the Fermi level. The rise with temperature and the value at 77 K are by Ziman's formula, which at 77 K lay 10 to 80% above the full Boltzmann equation in our tests.", "The wire is a square one along b, the best of three directions at right angles, whose walls scatter every electron diffusely. Wires in other directions may differ: in our two tests on cubic metals, they gave up to 7% more in NiAl, and about twice as much in ReO₃.", "The mean free path isn't scaled to the converged plasma energy, and its convergence with the mesh for the Fermi surface wasn't checked. With an eighth of the points on the mesh for the Fermi surface, the resistivity comes out 1% lower, and changes by up to 3% along single directions, and the wire's differs by 3%. The full mesh's density of states is within 3% of the converged one. There were 2 runs, in which the phonons' mesh, the k-points and the Fermi surface's mesh stood for supercells of the following widths. At 11, 34 and 84 Å, the softest phonons depended much on their interpolation, and λ was 0.60. The run at 15, 29 and 117 Å gave this result. The phonons were calculated directly at none of the wavevectors that would double the primitive cell, so an instability there could be missed. Correcting the interpolated phonons on a finer mesh of k-points moves λ by an estimated 20%, so it is rougher than usual.", "The remaining notes are on the crystal's structure and ground state.", "Another structure of this formula, one from the Materials Project in space group Pnnm, lies 80 meV per atom below the crystal."]}, "run_times": {"this_property": ["r²SCAN single point, 2 runs (6 atoms): 2 s (160 k-points) and 4 s (1,728 k-points) on 4 vCPUs (AMD EPYC).", "r²SCAN relaxation (6 atoms, 720 k-points, 6 steps): 5 s on 4 vCPUs (AMD EPYC).", "r²SCAN DFPT electron–phonon coupling with its ground state, Boltzmann resistivity and Eliashberg equations, 2 runs (6 atoms): 11 min (9×9×9 k-mesh, 3×3×3 q-mesh, 22×22×22 fine k- and q-mesh) and 45 min (360 k-points, 45-point q-mesh, 23,040-point fine k- and q-mesh) on 60 vCPUs (Intel Xeon).", "Together these used 56 vCPU-hours."]}}